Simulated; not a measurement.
{"formula": "CaPdSeO6", "space_group": "P312", "property": "lattice thermal conductivity", "of": {"temperature_K": 300}, "method": {"name": "the phonons' Boltzmann equation with three-phonon, four-phonon and isotope scattering, and wave-like tunnelling between branches, on forces from r²SCAN", "program": "The DFT code, phono3py 4.13 and FourPhonon 1.3, with our own scripts for the force constants", "known_error": "In our test of r²SCAN near 300 K on 44 crystals that are bonded in three dimensions, it lay typically 13% above single crystals' measured values and 50% above polycrystals', and one in ten was off by a factor of 2."}, "notes": ["The conductivity is a mean over directions, for the perfect lattice as it is at 0 K, whether or not that survives to this temperature.", "The force constants were fitted to the forces in 158 randomly displaced supercells, with Born charges found by perturbation theory with r²SCAN.", "The strongest bonds set the cubic forces' share, which says little of a loosely held atom.", "The carriers' medians are weighted by the heat that each mode carries, and that of the free path needn't be the product of the other two. These medians follow whichever modes still carry the heat, so more scattering can raise them.", "The carriers' speed along a direction is only its part that way, and the figures that name no direction are of the mean.", "Branches are counted from the lowest at each wavevector.", "The phonons' mesh has 1,089 wavevectors, and a listed mode's share of the heat is that of all its equivalent wavevectors together. The modes nearest Γ also stand for the longer waves that the mesh misses, so their shares, and those of the lowest frequencies, depend on the mesh.", "Tunnelling between branches is in the conductivity, and is left out of the shares of the heat and of the medians.", "The grains' walls are taken to scatter every phonon. The values by axis within one grain include tunnelling.", "The crystal is taken as perfectly ordered, and any mixing of its elements on one kind of site, as in a solid solution, would usually lower the conductivity, and greatly if their masses differ widely.", "Wavevectors q are in the reciprocal axes of the conventional cell.", "The remaining notes are on the crystal's structure and ground state.", "In our tests on compounds of Rh, Ir, Pd, Pt or Au with oxygen or a halogen, the gap in r²SCAN was typically 30 to 50% narrower than HSE06's, which may itself be too wide."], "structure": {"cell": {"a": 4.998, "c": 5.026}, "sites": [["Ca", "1a", 0, 0, 0], ["Pd", "1d", "1/3", "2/3", 0.5], ["Se", "1f", "2/3", "1/3", 0.5], ["O", "6l", 0.3812, 0.0272, 0.7058]], "relaxed_in": "r²SCAN", "starting_structure": "a calculated one from the Alexandria database"}, "values": {"conductivity_W_per_m_K": 15, "conductivity_by_axis_W_per_m_K": {"a": 20, "b": 20, "c": 6.2}, "isotopically_pure_conductivity_W_per_m_K": 16, "conductivity_in_100_nm_grains_W_per_m_K": 9.7, "conductivity_by_axis_within_one_100_nm_grain_W_per_m_K": {"a": 12, "b": 12, "c": 4.0}, "frequency_below_which_heat_is_carried_in_100_nm_grains_cm-1": {"50%": 111, "90%": 238}, "percent_of_heat_by_the_lowest_three_branches_in_100_nm_grains": 78, "lattice_thermal_diffusivity_mm2_per_s": 6.3, "isochoric_heat_capacity_MJ_per_m3_K": 2.45, "heat_carriers": {"median_free_path_nm": 43, "median_speed_km_per_s": 3.4, "median_lifetime_ps": 13, "percent_of_heat_capacity_that_carries_half_the_heat": 2.0}, "heat_carriers_along_the_best_direction": {"median_speed_km_per_s": 2.9, "median_lifetime_ps": 12, "percent_of_heat_capacity_that_carries_half_the_heat": 1.3}, "heat_carriers_along_the_worst_direction": {"median_speed_km_per_s": 1.9, "median_lifetime_ps": 15, "percent_of_heat_capacity_that_carries_half_the_heat": 0.74}, "frequency_below_which_heat_is_carried_cm-1": {"50%": 96, "90%": 189}, "percent_of_heat_by_frequency_cm-1": {"0 to 50": 12, "50 to 100": 41, "100 to 150": 29, "150 to 200": 8, "200 to 250": 3, "250 to 300": 1, "over 300": 5}, "percent_of_heat_by_branch": {"1": 17, "2": 26, "3": 42, "4": 3, "5": 2, "6": 2, "7 to 27": 8}, "modes_that_carry_the_most_heat": [{"branch": 3, "at": "q = (1/11, 0, 0)", "equivalent_wavevectors": 6, "frequency_cm-1": 52, "speed_km_per_s": 7.3, "lifetime_ps": 72, "percent_of_heat": 9.1}, {"branch": 3, "at": "q = (1/11, 0, 1/9)", "equivalent_wavevectors": 12, "frequency_cm-1": 61, "speed_km_per_s": 6.3, "lifetime_ps": 19, "percent_of_heat": 3.3}, {"branch": 3, "at": "q = (1/11, 1/11, 0)", "equivalent_wavevectors": 6, "frequency_cm-1": 88, "speed_km_per_s": 7.0, "lifetime_ps": 26, "percent_of_heat": 2.3}, {"branch": 2, "at": "q = (1/11, 0, 1/9)", "equivalent_wavevectors": 12, "frequency_cm-1": 36, "speed_km_per_s": 3.4, "lifetime_ps": 45, "percent_of_heat": 2.3}, {"branch": 3, "at": "q = (2/11, 0, 1/9)", "equivalent_wavevectors": 12, "frequency_cm-1": 105, "speed_km_per_s": 6.5, "lifetime_ps": 15, "percent_of_heat": 2.1}, {"branch": 1, "at": "q = (1/11, 0, 1/9)", "equivalent_wavevectors": 12, "frequency_cm-1": 34, "speed_km_per_s": 3.4, "lifetime_ps": 36, "percent_of_heat": 1.9}, {"branch": 3, "at": "q = (2/11, 0, 0)", "equivalent_wavevectors": 6, "frequency_cm-1": 102, "speed_km_per_s": 7.0, "lifetime_ps": 22, "percent_of_heat": 1.8}, {"branch": 2, "at": "q = (1/11, 0, 0)", "equivalent_wavevectors": 6, "frequency_cm-1": 28, "speed_km_per_s": 3.9, "lifetime_ps": 46, "percent_of_heat": 1.7}], "heat_capacity_weighted_anharmonic_linewidth_percent_of_frequency": 0.68, "cubic_forces_at_classical_thermal_displacements_percent_of_harmonic": 12, "four_phonon_percent_of_heat_carrying_phonons_scattering": 4, "tunnelling_percent_of_conductivity": 1}, "ground_state": {"method": "r²SCAN", "program": "dft", "energy_above_hull_meV_per_atom": 60, "magnetic_order": "none"}, "notes_on_the_results": {"notes": ["The conductivity would be 4% higher without four-phonon scattering, and unchanged in the relaxation-time approximation.", "Our own correction for the longest sound waves, which phono3py's mesh samples poorly, gives 9% of the conductivity.", "By the fitted force constants, the lowest optical mode at Γ is 193 cm⁻¹, moving the atoms mostly perpendicular to c, with 86% of its kinetic energy on Ca; and the lowest mode of the waves that double the cell, at A, is 73 cm⁻¹, moving the atoms mostly perpendicular to c, with 39% of its kinetic energy on Pd, 34% on O and 27% on Se. A mode can be low because its atoms are heavy, so these shares needn't show which atom is held most loosely.", "A separate calculation of its harmonic spectrum, by frozen waves, found no imaginary mode at its own wavevectors."]}, "run_times": {"this_property": ["Drawing of randomly displaced supercells: 2 s on 4 vCPUs (Intel Xeon).", "r²SCAN single point, 150 runs: from 7 s (27 atoms, 12 k-points) to 53 s (45 atoms, 9 k-points) on 4 vCPUs, summing to 65 min.", "r²SCAN single point, 12 runs (45 atoms, 12 k-points): 9 to 27 s each on 16 vCPUs, summing to 3.4 min.", "r²SCAN DFPT permittivity and Born charges with their ground state (9 atoms, 150 k-points, further k-points of its own for the field's response): 11 s on 16 vCPUs (Intel Xeon).", "phono3py and FourPhonon, phonon Boltzmann transport with three-phonon scattering and randomly sampled four-phonon processes, after a fit of force constants to given forces (9 atoms, 1,089 three-phonon q-points): 3.6 min on 16 vCPUs (Intel Xeon).", "Together these used 6.3 vCPU-hours."]}}